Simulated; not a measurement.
{"film": "hydrogenated amorphous silicon carbide (SiC:H) with 42% H", "guest": "Re", "method": "Plane-wave PAW DFT in our DFT code, at Γ, in fixed periodic cells with one added atom of the guest. Many starts were proposed by a learned potential, and r²SCAN found every structure here, with a cutoff of 330 eV, coarse grids and a held total spin. Energies are single points at those structures, with a free spin and the program's search for lower electronic states, in r²SCAN, r²SCAN+rVV10 and PBEsol at 570 eV, and in HSE06 and DD-PBE0 at 510 eV. (The cutoffs are smooth, and the program's warnings quote their upper ends, 10% higher.) Another method may prefer another site, spin or path than r²SCAN's. DD-PBE0 is PBE0 with 1/ε∞ of exact exchange, here 0.24. A full shell with a wide gap was tested for a magnetic state only in r²SCAN. There is no spin–orbit coupling, and no thermal or zero-point term. A cell's highest filled and lowest empty Kohn–Sham levels are given where they lie at the guest, shifted for its images, which can put them outside the gap.", "cells": "The film is modelled by 5 periodic cells, with no surface, which were chosen from 12 for a low energy and a wide gap. Each was built from chosen groups, with no dangling bond, by Wooten, Winer and Weaire's bond switching on our own rough springs, at a chosen 1.95 g/cm³, so its chemistry is assumed, and a deposited film has more defects. The learned potential PET-MAD-S 1.6 then relaxed each, with or without a brief anneal, and kept whichever of 70 or more local disturbances lowered it, and r²SCAN+rVV10 relaxed it to zero stress. This record uses 3 of them.", "check_against_measurements": "We found no measured energy of solution or charge level to check these against. Ten ions' bonds in silica, two silicate glasses and As₂Se₃ were a mean of 3.7% from those in X-ray absorption, and mostly too long, which missed our mark of 3%. The measured ions have compensating charges nearby, which these lack, and six are in a glass of another composition.", "known_errors": "Cells scatter by a median 0.14 eV, and in 10 trials another seed's first search moved the stablest energy by a mean of 0.15 eV (each about 6% of a typical one), and at worst by 0.65 eV. In cells four times as large, 9 energies at charge +1 moved by a mean of 0.02 eV (about 1%), 16 at +2 by 0.10 eV (2%), and 10 at higher charges by 0.25 eV (5%), and at worst by 0.53 eV. About a tenth of charged sites have a potential that is centred away from the guest, and can be further off. VASP's r²SCAN, at the same structures, differed from 21 energies of solution by a mean of 0.04 eV (1.5%). A search twice as hard found a site over 0.1 eV lower for 16 of 81 charges, and ended that much higher for 3. Real films have rarer and deeper sites, and other defects, than a few small cells do, and their density may differ.", "film_alone": {"atoms_in_a_cell": {"Si": 40, "C": 44, "H": 60}, "density_g_per_cm3": 1.98, "r²SCAN_permittivity_at_Γ_as_a_median_of_three_cells": {"static": 5.76, "optical": 4.25}, "gap_at_Γ_eV": {"r²SCAN": 3.09, "r²SCAN+rVV10": 3.06, "PBEsol": 2.67, "HSE06": 3.7, "DD-PBE0": 4.37}}, "definitions": "An energy of solution is that of moving one atom from its own crystal (hcp Re, relaxed in each semilocal method on a dense mesh), or from the vacuum, to the lowest site found in a cell. Any electrons go to or from the middle of that method's gap. A real contact sets another Fermi level, and each eV higher adds the charge × 1 eV, so a negative energy needn't mean that the metal dissolves. A charge is the whole cell's, and needn't be the guest's oxidation state. Its images are corrected by Kumagai and Oba's scheme. Charges from 0 to +3 were tried. A learned potential relaxed over 100 starts in a cell, in its voids and its bonds, and at each charge r²SCAN relaxed the lowest few and some others. In cell 2 r²SCAN also started from low sites found there for Os. The guest replaces no atom, so a slow reaction with the film could end lower. A charge has values only if r²SCAN leaves no loose electron, hole or spin in the film in at least half of the cells, though the film's own bonds may take up or give a pair of electrons. A level under 0 or over the gap lies in a band. Two of the film's atoms count as bonded up to 0.33 Å over their covalent radii's sum, unless both are Si, Ge, B or P and they share two or more N, O or C neighbours. A bond is listed as broken or made only if their distance also changes by over 0.5 Å, and a metal's contacts with metals, Si or Ge aren't listed.", "stablest_charge_at_mid-gap": {"r²SCAN": "0", "r²SCAN+rVV10": "0", "PBEsol": "0", "HSE06": "0", "DD-PBE0": "0"}, "its_mean_energy_of_solution_eV": {"from_its_crystal": {"r²SCAN": 2.34, "r²SCAN+rVV10": 2.33, "PBEsol": 2.43}, "from_the_free_atom": {"r²SCAN": -5.17, "r²SCAN+rVV10": -5.63, "PBEsol": -6.36, "HSE06": -4.35, "DD-PBE0": -4.38}}, "references'_moments_μB": {"the_free_atom": 5.0}, "mean_charge_levels_over_the_valence_edge_eV": {"r²SCAN": {"+2/+1": -0.08, "+1/0": 0.56}, "r²SCAN+rVV10": {"+2/+1": -0.07, "+1/0": 0.54}, "PBEsol": {"+2/+1": -0.37, "+1/0": 0.71}, "HSE06": {"+2/+1": 0.15, "+1/0": 1.15}, "DD-PBE0": {"+2/+1": 0.49, "+1/0": 1.48}}, "methods_agree_on": {"the_stablest_charge": true, "the_sign_from_its_crystal": true, "the_sign_from_the_free_atom": true}, "by_charge": {"0": {"mean_from_its_crystal_eV": {"r²SCAN": 2.34, "r²SCAN+rVV10": 2.33, "PBEsol": 2.43}, "mean_from_the_free_atom_eV": {"r²SCAN": -5.17, "r²SCAN+rVV10": -5.63, "PBEsol": -6.36, "HSE06": -4.35, "DD-PBE0": -4.38}, "r²SCAN_lowest_sites": {"cell 1": {"from_its_crystal_eV": 2.6, "film's_bonds_changed": {"broken": {"Si–H": 3, "Si–Si": 1, "Si–C": 2, "C–H": 4}, "made": {"Si–H": 2, "Si–C": 1, "C–H": 3}}, "neighbours_Å": "H 1.64, H 1.66, H 2.21, C 2.22, Si 2.24, Si 2.45, Si 2.48", "cell's_moment_μB": 1.0, "guest's_Hirshfeld_moment_μB": 0.05, "highest_filled_level": {"over_the_film's_valence_edge_eV": -0.02, "share_on_the_guest": 0.07}, "lowest_empty_level": {"over_the_film's_valence_edge_eV": 1.76, "share_on_the_guest": 0.04}, "atoms_within_3.6_Å_of_the_guest_xyz": "H -1.31 -0.98 0.12; H -0.11 -1.02 1.30; H 1.70 -0.81 1.16; C 0.90 1.92 -0.67; Si -0.03 -1.59 -1.58; Si -1.92 0.75 -1.31; Si -1.96 0.78 1.31; C 2.41 0.03 1.08; Si 2.52 1.07 -0.49; H 2.24 0.69 1.92; H -1.17 -2.81 0.78; C -3.27 0.39 -0.03; H -2.21 -0.14 2.46; Si 1.53 -0.46 -2.98; Si 0.22 2.40 -2.39; C -1.51 2.54 -1.71; Si 0.87 3.38 0.53"}, "cell 2": {"from_its_crystal_eV": 1.91, "film's_bonds_changed": {"broken": {"Si–C": 2, "Si–Si": 1, "Si–H": 1, "C–H": 1}, "made": {"Si–C": 2}}, "neighbours_Å": "H 1.65, H 1.67, C 2.11, Si 2.37, Si 2.39, Si 2.48, C 2.54", "cell's_moment_μB": 1.0, "guest's_Hirshfeld_moment_μB": 0.68, "lowest_empty_level": {"over_the_film's_valence_edge_eV": 1.19, "share_on_the_guest": 0.47}, "atoms_within_3.6_Å_of_the_guest_xyz": "H 0.70 -1.32 -0.70; H 0.32 0.30 -1.61; C 0.04 -1.20 1.74; Si -2.21 0.56 0.63; Si -1.34 -1.09 -1.65; Si -0.42 2.43 -0.17; C -1.04 1.71 1.56; H 2.53 -0.38 -0.28; Si 0.06 0.44 2.61; H 2.32 1.24 0.36; C 2.99 0.61 -0.26; H 1.65 1.05 -2.70; Si -1.52 -2.32 1.89; C -2.95 -1.72 -0.90; H 0.50 3.51 0.25; C -2.11 0.06 -2.91"}, "cell 3": {"from_its_crystal_eV": 2.5, "film's_bonds_changed": {"broken": {"Si–C": 2, "Si–H": 1}, "made": {"Si–C": 1}}, "neighbours_Å": "H 1.66, H 1.73, Si 2.25, Si 2.26, Si 2.44, C 2.53, C 2.61, Si 2.76", "cell's_moment_μB": 1.0, "guest's_Hirshfeld_moment_μB": 0.06, "highest_filled_level": {"over_the_film's_valence_edge_eV": 0.53, "share_on_the_guest": 0.37}, "atoms_within_3.6_Å_of_the_guest_xyz": "H 0.19 -1.01 -1.30; H -1.15 -1.30 0.03; Si 2.15 -0.16 -0.64; Si 0.73 -0.22 2.13; Si 0.75 2.12 -0.95; C -0.21 1.58 1.97; C -1.27 2.16 -0.72; Si -1.72 -1.11 1.64; Si -1.88 1.68 1.12; H -0.42 -0.26 -2.83; H -2.47 -0.88 -1.66; H 2.61 -0.54 -2.01; C -3.07 0.14 1.35; C -0.70 -0.77 3.23; Si -2.14 1.42 -2.29; H 0.85 -3.24 -0.94; C -0.85 0.58 -3.37; H 0.08 -3.01 1.89"}}}, "+1": {"mean_from_its_crystal_eV": {"r²SCAN": 3.32, "r²SCAN+rVV10": 3.32, "PBEsol": 3.06}, "mean_from_the_free_atom_eV": {"r²SCAN": -4.18, "r²SCAN+rVV10": -4.64, "PBEsol": -5.72, "HSE06": -3.65, "DD-PBE0": -3.68}, "r²SCAN_lowest_sites": {"cell 1": {"from_its_crystal_eV": 3.43, "charge_correction_in_that_eV": 0.24, "film's_bonds_changed": {"broken": {"Si–H": 2}}, "neighbours_Å": "H 1.65, H 1.66, H 2.13, Si 2.19, Si 2.35, C 2.42, Si 2.56, Si 2.61", "cell's_moment_μB": 0, "highest_filled_level": {"over_the_film's_valence_edge_eV": -0.41, "share_on_the_guest": 0.41}, "lowest_empty_level": {"over_the_film's_valence_edge_eV": 1.75, "share_on_the_guest": 0.19}, "atoms_within_3.6_Å_of_the_guest_xyz": "H -0.14 -1.44 0.81; H -0.68 0.25 1.49; H 1.42 -0.72 1.41; Si -0.59 -1.43 -1.55; Si -1.02 2.07 0.45; C 0.76 2.26 -0.38; C 2.14 0.12 1.30; Si 2.27 1.17 -0.25; Si -2.19 0.73 -1.21; Si 1.20 -0.25 -2.75; H 1.99 0.78 2.16; H -1.59 -2.51 0.84; C 2.76 0.27 -1.85; Si -0.06 2.60 -2.14; C -1.74 2.61 -1.25; H -3.20 0.63 1.01; H 0.80 -3.22 -0.84; C -3.53 0.36 0.01"}, "cell 2": {"from_its_crystal_eV": 3.25, "charge_correction_in_that_eV": 0.24, "film's_bonds_changed": {"broken": {"Si–C": 1, "Si–H": 2}, "made": {"Si–H": 1}}, "neighbours_Å": "H 1.63, H 1.63, H 1.84, C 2.13, H 2.31, Si 2.34, Si 2.40", "cell's_moment_μB": 0, "highest_filled_level": {"over_the_film's_valence_edge_eV": -0.44, "share_on_the_guest": 0.25}, "lowest_empty_level": {"over_the_film's_valence_edge_eV": 1.4, "share_on_the_guest": 0.33}, "atoms_within_3.6_Å_of_the_guest_xyz": "H -0.23 1.20 1.08; H -1.49 0.67 0.07; H -0.79 -0.76 1.48; C 1.07 0.21 -1.84; H 0.85 -2.00 -0.79; Si 1.88 1.02 0.93; Si -0.12 1.68 -1.71; C 0.97 -2.40 0.23; Si -0.60 -2.35 1.34; H -1.22 -2.25 -1.66; H -0.25 0.00 3.13; Si 0.45 -1.02 -3.06; H 1.49 1.52 2.50; H -3.00 1.23 1.00; C -1.20 -1.86 -2.68; Si 2.86 -1.90 0.62; C 3.04 -0.29 1.68; H -2.88 -1.98 0.42; H 0.56 -1.54 3.13"}, "cell 3": {"from_its_crystal_eV": 3.29, "charge_correction_in_that_eV": 0.26, "film's_bonds_changed": {"broken": {"Si–C": 1, "Si–H": 1}}, "neighbours_Å": "H 1.69, H 1.88, Si 2.23, C 2.24, H 2.29, Si 2.39, Si 2.42, C 2.51", "cell's_moment_μB": 0, "lowest_empty_level": {"over_the_film's_valence_edge_eV": 1.28, "share_on_the_guest": 0.32}, "atoms_within_3.6_Å_of_the_guest_xyz": "H 0.85 -1.46 -0.08; H -1.19 -1.34 0.54; Si 2.15 0.02 -0.60; C -0.06 1.40 1.75; H -0.27 -0.18 -2.26; Si 0.53 -0.20 2.32; Si 0.70 2.18 -0.79; C -1.32 2.08 -0.48; Si -1.88 1.57 1.40; H -2.58 -0.95 -1.32; Si -2.04 -1.26 1.93; C -0.86 0.48 -2.95; H 2.63 -0.45 -1.93; Si -2.25 1.36 -2.00; H 0.76 -3.35 -0.69; C -3.24 -0.10 -1.48; C -0.97 -0.71 3.36; C -3.22 0.07 1.55"}}}, "+2": {"mean_from_its_crystal_eV": {"r²SCAN": 4.95, "r²SCAN+rVV10": 4.92, "PBEsol": 4.76}, "mean_from_the_free_atom_eV": {"r²SCAN": -2.55, "r²SCAN+rVV10": -3.04, "PBEsol": -4.02, "HSE06": -1.96, "DD-PBE0": -1.98}, "r²SCAN_lowest_sites": {"cell 1": {"from_its_crystal_eV": 4.43, "charge_correction_in_that_eV": 0.91, "film's_bonds_changed": {"broken": {"Si–H": 4, "Si–C": 2, "C–H": 4}, "made": {"Si–H": 3, "Si–C": 1, "C–H": 4}}, "neighbours_Å": "H 1.68, H 1.72, C 2.18, H 2.19, Si 2.24, Si 2.45", "cell's_moment_μB": 1.0, "guest's_Hirshfeld_moment_μB": 0.62, "lowest_empty_level": {"over_the_film's_valence_edge_eV": -0.39, "share_on_the_guest": 0.39}, "atoms_within_3.6_Å_of_the_guest_xyz": "H -0.81 -1.04 1.03; H -0.39 0.88 1.43; C 0.77 1.96 -0.58; H 1.55 -0.94 1.24; Si -0.37 -1.64 -1.48; Si -2.01 0.72 -1.20; C 2.23 -0.05 1.20; Si 2.38 1.05 -0.34; Si -2.12 0.81 1.47; H 2.05 0.57 2.08; Si 1.35 -0.41 -2.82; H -1.33 -2.81 0.86; Si 0.07 2.42 -2.29; C -3.34 0.34 0.10; H -2.19 -0.16 2.58; C 2.92 0.10 -1.89; C -1.71 2.53 -1.68; Si 0.77 3.42 0.64"}, "cell 2": {"from_its_crystal_eV": 5.18, "charge_correction_in_that_eV": 1.01, "film's_bonds_changed": {"broken": {"Si–C": 1, "Si–H": 1}, "made": {"Si–H": 1}}, "neighbours_Å": "H 1.63, H 1.72, H 1.85, C 2.09, H 2.29, Si 2.36", "cell's_moment_μB": 1.0, "guest's_Hirshfeld_moment_μB": 0.59, "lowest_empty_level": {"over_the_film's_valence_edge_eV": -0.5, "share_on_the_guest": 0.39}, "atoms_within_3.6_Å_of_the_guest_xyz": "H -0.37 1.10 1.14; H -1.07 1.26 -0.49; H -0.89 -0.71 1.46; C 1.03 0.31 -1.80; H 0.85 -1.97 -0.81; Si 1.90 1.07 0.91; C 0.96 -2.29 0.24; Si -0.11 1.82 -1.80; Si -0.63 -2.32 1.34; H -1.25 -2.19 -1.66; H -0.28 0.08 3.14; Si 0.43 -0.97 -3.06; H 1.45 1.57 2.46; H -2.98 1.28 0.98; C -1.22 -1.78 -2.68; Si 2.86 -1.83 0.62; C 3.03 -0.22 1.68; H -2.90 -1.91 0.39; H 0.53 -1.47 3.14"}, "cell 3": {"from_its_crystal_eV": 5.24, "charge_correction_in_that_eV": 0.85, "film's_bonds_changed": {"broken": {"Si–C": 2, "Si–H": 1}, "made": {"Si–C": 1}}, "neighbours_Å": "H 1.66, H 1.77, Si 2.27, Si 2.30, C 2.49, Si 2.51, C 2.57, Si 2.76", "guest's_Bader_charge_e": -0.46, "cell's_moment_μB": 1.0, "guest's_Hirshfeld_moment_μB": 0.6, "highest_filled_level": {"over_the_film's_valence_edge_eV": -1.1, "share_on_the_guest": 0.35}, "atoms_within_3.6_Å_of_the_guest_xyz": "H 0.28 -1.15 -1.16; H -1.04 -1.41 0.30; Si 2.17 -0.02 -0.64; Si 0.75 -0.18 2.17; C -1.15 2.11 -0.66; Si 0.84 2.17 -0.94; C -0.16 1.57 2.03; Si -1.77 -1.15 1.76; Si -1.84 1.67 1.20; H -0.29 -0.25 -2.74; H -2.35 -0.89 -1.50; H 2.61 -0.52 -1.98; Si -2.06 1.39 -2.23; C -3.03 0.14 1.40; C -0.67 -0.79 3.26; C -0.76 0.56 -3.31; C -3.05 -0.05 -1.67; H 0.92 -3.27 -0.91; H 0.02 -3.04 1.92"}}}}, "charges_with_no_value": {"+3": "In r²SCAN a hole lies in the film, or in a new bond between its anions, in most or all of the cells."}, "doubts": ["Some of these results are doubtful; see the notes after them."], "notes_on_the_results": {"doubts": ["No lower charge than the stablest was tried.", "At charge 0 in cell 3, in r²SCAN, r²SCAN+rVV10 and PBEsol, a hole lies in the film, or in a new bond between its anions.", "At charge 0 in cell 3, in HSE06 and DD-PBE0, much of the spin lies in the film, away from the guest.", "At charge +2 in cell 3, in r²SCAN, r²SCAN+rVV10, PBEsol, HSE06 and DD-PBE0, a hole lies in the film, or in a new bond between its anions."]}, "run_times": ["the guest's starting places, by geometry alone, 3 runs: 22 to 31 s each on 4 vCPUs (AMD EPYC 9755).", "relaxations with a learned potential, and not DFT, 24 runs (145 atoms): 5 to 26 s each on one shared H100.", "relaxations at each charge, in r²SCAN at the searches' cutoff, in our DFT code, 3 runs (145 atoms): 161 to 216 s each on one H100.", "relaxations at each charge, in r²SCAN at the searches' cutoff, in our DFT code, 5 runs (145 atoms): 315 to 1,525 s each on 4 vCPUs (AMD EPYC 9755).", "single points in r²SCAN, then r²SCAN+rVV10, then PBEsol, with the search for lower states, in our DFT code, 12 runs (144 to 145 atoms): 31 to 270 s each on 8 vCPUs (AMD EPYC, AMD EPYC 9755).", "single points in HSE06, then DD-PBE0, with the search for lower states, in our DFT code, 3 runs (144 atoms): 13 to 19 s each on one H200.", "relaxations of the film with the guest taken out, in r²SCAN at the searches' cutoff, in our DFT code, 4 runs (144 atoms): 193 to 387 s each on 4 vCPUs (AMD EPYC 9755).", "single points in r²SCAN, with the search for lower states, in our DFT code, 3 runs (144 atoms): 40 to 166 s each on 8 vCPUs (AMD EPYC 9755).", "single points in HSE06, then DD-PBE0, with the search for lower states, in our DFT code, 9 runs (145 atoms): 24 to 37 s each on one H100.", "the free atom in r²SCAN, in our DFT code (1 atoms): 25 s on 8 vCPUs (AMD EPYC).", "the free atom in r²SCAN+rVV10, in our DFT code (1 atoms): 38 s on 8 vCPUs (AMD EPYC).", "the free atom in PBEsol, in our DFT code (1 atoms): 18 s on 8 vCPUs (AMD EPYC).", "the free atom in HSE06, in our DFT code (1 atoms): 29 s on 8 vCPUs (AMD EPYC).", "the free atom in DD-PBE0, in our DFT code (1 atoms): 29 s on 8 vCPUs (AMD EPYC 9755).", "the guest's own crystal, relaxed in r²SCAN, in our DFT code (2 atoms): 18 s on 8 vCPUs (AMD EPYC).", "the guest's own crystal, relaxed in r²SCAN+rVV10, in our DFT code (2 atoms): 19 s on 8 vCPUs (AMD EPYC).", "the guest's own crystal, relaxed in PBEsol, in our DFT code (2 atoms): 13 s on 8 vCPUs (AMD EPYC)."]}